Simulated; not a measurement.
{"fragment": "OH", "formula": "HO", "covered_by": "F*, 12 in the cell, or 10.8 a nm²", "face": "Mo(321)", "about": "Part of a network of reactions for the thermal atomic layer deposition of Mo on itself. The slab was cut from the crystal at rev-vdW-DF2's lattice (a = 3.149 Å), and is 8.2 Å thick, with its lowest 45% of atoms held. It has narrow (110) terraces, between close-packed steps. In rev-vdW-DF2's tests of this slab with Cl, CO and an adatom, a finer k-mesh than the energies' moved an energy of adsorption by up to 0.02 eV (0.9%), a wider cell (where the site was the same) by 0.010 eV (0.5%), and more held layers by 0.007 eV (0.4%), where the percentages are of those energies' mean size.", "method": "Plane-wave PAW DFT in our DFT code. rev-vdW-DF2 made the structures and vibrations, from starts that learned potentials proposed, and r²SCAN+rVV10, optB88-vdW and RPBE are single points on those structures. optB88-vdW is close kin to rev-vdW-DF2, so their agreement shows little. RPBE has no dispersion, so it binds large fragments too weakly, to the slab and to each other. A star marks what is adsorbed. Energies are electronic, with no zero-point energy unless they say so. PET-MAD ran with D3 dispersion. The slab is Mo66, with its lowest 30 atoms held, in a cell of 1.11 nm² by 22.5 Å, with a dipole correction. Its k-mesh is 2×2 shifted for structures and 3×3 for energies, which are extrapolated from a Gaussian smearing of 0.2 eV. Each energy had a search for lower electronic states. rev-vdW-DF2's also tested for a magnet, and the other methods have spin only where it found one. In a bond or a structure the slab's atoms are marked (s) and the layer's (l), and z is from the slab's highest atom under the layer alone. Atoms count as bonded within 1.22 times the sum of their covalent radii plus 0.1 Å, and hollows of different stacking aren't told apart. Wavenumbers are with the slab held still, so by the reduced mass the stretch of a bond to one of its atoms is too low, by up to about half where that atom is much the lighter. The layer is held still too, so the stretch of a heavy atom's bond to one of its light atoms can be several times too low. The layer's copies are spectators, and whatever the equation names is added to them. Every structure has that same count, which stay whole on the slab but are arranged anew, and its energy is taken against the layer alone, as its own search arranged it, which needn't be the lowest way. What is added can squeeze the spectators into the rest of a small cell, which can cost more than on a wide face at this coverage. Only a metal atom that is added, bare or in a complex, may bond to spectators, and not if one of its ligands is their like. Any other bond to one counts as another species, and so as another step. Whether such a layer would form, or last at a process's temperature, isn't tested here.", "the_layer_alone_in_rev-vdW-DF2": {"copies_by_their_bonds": {"F to 2 Mo": 6, "F to 3 Mo": 6}}, "known_errors": ["Against 9 binding energies of H, O and small molecules on Ru, Rh and Ir, derived from measurements, the mean absolute error was 0.33 eV (29% of the mean size) in rev-vdW-DF2, 0.49 (43%) in r²SCAN+rVV10, 0.33 (29%) in optB88-vdW and 0.29 (25%) in RPBE. In rev-vdW-DF2, all of them were too strong. RPBE's error is mostly that of NH₃ and two alkanes, which it binds too weakly or not at all. In rev-vdW-DF2, 7 differences between them of over 0.2 eV (0.61 on average) were 25% off, and 100% had the right sign. So rev-vdW-DF2 missed our pass mark (0.2 eV and 25%, with differences under 50% off and 85% right in sign). Trends between faces are barely tested. No measured case had a halogen, a precursor or a large ligand, or was on Mo or a compound.", "That check is of clean faces. Among spectators only two values were checked, water's binding among O on Ru and CO's barrier to burning among O on Rh (with 0.44 of a layer, against the measured 0.5), and the mean absolute error was 0.18 eV (20% of the mean size) in rev-vdW-DF2, 0.33 (37%) in r²SCAN+rVV10, 0.18 (21%) in optB88-vdW and 0.27 (30%) in RPBE. These are too few for a pass.", "A lower arrangement may exist. A fragment that is no step's reactant has seldom had such a start.", "Of 161 random states and tops on covered faces, a search twice as long from another seed found one lower by over 0.1 eV for 29 (18%), by 1.12 eV at most, and only a higher one for 25. It found one for 1 of the 2 that had none.", "In 14 random cases with no spin in the narrower cells, VASP's r²SCAN+rVV10 gave the saddles' heights over their two ends within 0.008 eV of this program's on average (1.0% of their mean size), and 0.04 eV at worst."], "search": "The learned potential PET-MAD relaxed 68 starts, and then 32 changes to the lowest. Another learned potential relaxed the lowest again. DFT relaxed 4 of the proposed structures.", "reaction": "H2O(g) → OH* + 0.5 H2(g)", "its_energy_eV": {"covered": {"rev-vdW-DF2": -1.01, "r²SCAN+rVV10": -1.16, "optB88-vdW": -1.05, "RPBE": -0.33, "range": "0.83 eV, 94% of their mean size (0.15 eV without RPBE)", "signs": "agree"}, "clean": {"rev-vdW-DF2": -1.81, "r²SCAN+rVV10": -1.99, "optB88-vdW": -1.86, "RPBE": -1.45}}, "rise_from_the_clean_face_eV": {"rev-vdW-DF2": 0.8, "r²SCAN+rVV10": 0.83, "optB88-vdW": 0.81, "RPBE": 1.12, "range": "0.32 eV, 36% of their mean size (0.03 eV without RPBE)", "signs": "agree"}, "in_rev-vdW-DF2": {"bonded": "O to 3 Mo", "bonded_on_the_clean_face": "O to 2 Mo", "bonds_to_the_slab_Å": {"O1–Mo(s)": [2.09, 2.16, 2.22]}, "own_bonds_Å": {"O1–H2": 0.98}, "bader_charge_e": -0.56, "bader_charges_e": {"O1": -1.19, "H2": 0.63}, "work_function_eV": {"the_layer_alone": 5.56, "with_it": 5.56}, "wavenumbers_cm-1": "298 357 488 620 736 3463", "to_the_nearest_spectators_Å": ["H2–F(l) 1.95", "O1–F(l) 2.71", "O1–F(l) 2.77"], "structure_Å": "O1 0.00 0.00 0.14; H2 -0.28 -0.36 1.01; Mo(s) -1.07 -0.78 -1.64; Mo(s) -0.06 1.85 -0.84; Mo(s) 1.93 -0.04 -0.82; F(l) -1.47 -1.87 1.36; F(l) 2.00 -1.82 0.31; F(l) -1.99 1.92 0.30"}, "run_times": ["a search for a fragment's layers with the learned potential PET-MAD (92 atoms): 2,393 s on 16 vCPUs (AMD EPYC).", "anneals by molecular dynamics, and relaxations with a learned potential, and not DFT (78 atoms): 131 s on one shared H100.", "relaxations with a learned potential, and not DFT, 2 runs (78 to 80 atoms): 1 to 2 s each on one shared H100.", "rev-vdW-DF2 relaxation of a slab in our DFT code, 8 runs (78 to 80 atoms): 75 to 248 s each on 16 vCPUs (AMD EPYC, Intel Xeon).", "rev-vdW-DF2 single point on a slab in our DFT code, with a search for lower electronic states, 4 runs (78 to 80 atoms): 32 to 538 s each on 16 vCPUs (AMD EPYC, Intel Xeon).", "a search for a fragment's poses with the learned potential PET-MAD (68 atoms): 116 s on 16 vCPUs (AMD EPYC).", "a search for a fragment's poses among spectators with the learned potential PET-MAD (80 atoms): 473 s on 16 vCPUs (Intel Xeon).", "r²SCAN+rVV10 single point on a slab in our DFT code, with a search for lower electronic states, 2 runs (78 to 80 atoms): 258 to 320 s each on 16 vCPUs (Intel Xeon).", "optB88-vdW single point on a slab in our DFT code, with a search for lower electronic states, 2 runs (78 to 80 atoms): 63 to 121 s each on 16 vCPUs (AMD EPYC, Intel Xeon).", "RPBE single point on a slab in our DFT code, with a search for lower electronic states, 2 runs (78 to 80 atoms): 74 to 112 s each on 16 vCPUs (Intel Xeon).", "rev-vdW-DF2 force constants of an adsorbate by finite differences in our DFT code (80 atoms): 186 s on 16 vCPUs (AMD EPYC)."]}